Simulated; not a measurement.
{"formula": "Cr5SiB2", "space_group": "I4/mcm", "property": "magnetic moments under pressure", "method": {"name": "r²SCAN, from cells of slightly less and more volume with the shape and atoms relaxed, at 0 K", "program": "dft", "known_error": "In our tests of r²SCAN on three strongly magnetic metals, the net moment's fall with pressure was within 12% of the measured one in two of them, but three times too small in YFe₂, and in 29 crystals whose d ln m/d ln V was 1 or more, another meta-GGA found no magnetic order in half, and typically differed by a factor of two in the rest."}, "notes": ["r²SCAN can give V, Cr or Mn moments that are too large, or that the real metal lacks, and may then make it far too soft. In one test, on ten metals in which a third or more of the atoms were of those elements and had at least 1 μB, three bulk moduli were 24 to 43% below the measured ones, and the rest within 18%.", "The remaining notes are on the crystal's structure and ground state.", "r²SCAN puts the magnetic metals Cr, Fe and Co too low in energy beside many of their compounds, so one that has been made can seem unstable, most of all where that element is among its competing phases.", "r²SCAN can give a metal moments that are too large, or that the real one lacks, and can choose the wrong order."], "structure": {"cell": {"a": 5.675, "c": 10.379}, "sites": [["Cr", "4c", 0, 0, 0], ["Cr", "16l", 0.1695, 0.6695, 0.1358], ["Si", "4a", 0, 0, 0.25], ["B", "8h", 0.3821, 0.8821, 0]], "relaxed_in": "r²SCAN", "starting_structure": "a calculated one from the Materials Project"}, "values": {"log_moment_slope_with_log_volume": 3.39, "hydrostatic_bulk_modulus_GPa": 163}, "ground_state": {"method": "r²SCAN", "program": "dft", "energy_above_hull_meV_per_atom": 27, "magnetic_order": "antiferromagnetic"}, "notes_on_the_results": {"notes": ["With 2% less and more volume (steps of 0.02 in ln V), and the shape and atoms relaxed, in the same magnetic order, the pressure changes by +3.42 and −3.10 GPa, which is a bulk modulus of 163 GPa. Each 1% of volume changes a by 0.30% and c by 0.40%.", "The integral of the spin density's size, which is 1.16 μB per atom, changes by −6.99% when squeezed and by +6.56% when stretched, so d ln m/d ln V is 3.39."]}, "run_times": {"this_property": ["r²SCAN relaxation in a fixed cell, 5 runs (32 atoms, 294 k-points, spin-polarised): from 46 s (1 step) to 98 s (2 steps) on 16 vCPUs (Intel Xeon), summing to 6.2 min."]}}